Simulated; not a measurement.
{"material": "amorphous Sc₀.₉Si₀.₁O₁.₅₅ on Si₃Ge", "family": "amorphous insulators on silicon, germanium and other cubic channels", "design": {"channel": "Si3Ge", "host": "Sc", "guest": "Si", "share": 0.1, "nitrogen": 0}, "what": "one periodic stack of amorphous Sc₀.₉Si₀.₁O₁.₅₅ and Si₃Ge(001), with two interfaces", "formula": "Sc44Ge24O92Si69", "method": "A stack is periodic, with two abrupt interfaces on Si₃Ge(001), and has no native oxide, interlayer, hydrogen or fixed charge. The insulator has just enough extra anions to take the electrons of the faces' cut bonds. The channel is an unstrained, ordered cell of eight atoms, and not a random alloy. The insulator was melted and quenched between the faces by the learned potential PET-MAD, with every mass set to 25 u, under restraints that keep the channel whole, its back bonds free of anions, the anions apart and the film unpolarised. Then r²SCAN relaxed it for up to about eight steps at one k-point, with the channel's inner planes held, and lined up the two sides by the potentials at their atoms. The insulator's edges are medians over 6 cells of the glass alone, which PET-MAD quenched and r²SCAN relaxed. They are from PBE0 with 1/ε∞ of exact exchange, in one snapshot of PET-MAD's zero-point and 300 K vibrations. The channel's edges are HSE06's at r²SCAN's lattice, with the valence edge raised as spin–orbit coupling raises r²SCAN's. The code is our DFT code, but for the channel's lattice and spin–orbit shift and the glass's ε∞, which are VASP's.", "check_against_measurements": {"summary": "This method failed its check, against internal photoemission from one group on 12 channels and photoemission from seven groups on silicon. Between channels, a change in the insulator's conduction edge over the channel's valence edge was 0.68 eV off (root mean square), where 0.5 was allowed and predicting no change gives 0.70. A change of insulator was 0.69 eV off for electrons, against 0.64, and 0.87 for holes, against 0.92. Without silica, both were about twice as far off as predicting no change. Against internal photoemission, the conduction edges of insulators other than silica lay 0.5 eV too low on silicon, on average, and 0.5 eV too high on germanium. Barriers for holes were 0.7 eV too high on average, and Al₂O₃'s and HfO₂'s on silicon 0.9 to 2.3 eV too high. Nine of the alloy channels weren't compared, SiGe among them. The channel's gap, which the barrier for electrons subtracts, is unchecked, as are the density, the permittivity and the bonds.", "properties": {}}, "caveats": ["The potential feels no long-range field, and it sets where the ions near the interface end up, and so the interface's dipole. Melting eight pairs again in r²SCAN moved their mean barriers by up to 0.7 eV, and the standard errors leave that out.", "A stack has a gap if r²SCAN gives it over 0.3 eV at its one k-point. The others are averaged in, and the mean is unsound if they are the majority.", "By our own rule, a cell is partly crystallised if its cations' strongest Bragg peak is over half a perfect crystal's. Glassy ones have 0.15 to 0.4 of it, and some lie between.", "The hybrid's gaps of these glasses can miss those of real films by about 2 eV either way. Silica's is 9.9 eV against a measured 8.9 (Afanas'ev and Stesmans, 2000)."], "against_photoemission": "This very pair wasn't compared. In the check's Sc₂O₃ on Si, the insulator's conduction edge over the channel's valence edge is 0.33 eV below one group's measured value, and the barrier for holes is 0.51 eV above what follows from that group's gap of the insulator. This design may miss by another amount.", "this_stack": {"electron_barrier_ev": 1.849, "hole_barrier_ev": 3.399, "r2scan_gap_at_one_k_point_ev": 1.02}, "mean_of_all_stacks": {"electron_barrier_ev": 2.053, "hole_barrier_ev": 3.197, "percent_with_a_gap": 100.0}, "partly_crystallised": false, "strongest_bragg_peak_of_the_cations": 0.287, "mean_atom_of_the_channel_faces": {"bonds_to_insulator_anions": 2.0, "bonds_to_insulator_cations": 0.0, "bonds_along_the_face": 0.0, "share_with_under_four_bonds": 0.0}, "largest_force_left_ev_angstrom": 0.111, "quench_ps": 13.8, "structure_from_learned_potential": {"lattice_angstrom": [[10.99, 0.0, 0.0], [0.0, 10.99, 0.0], [0.0, 0.0, 31.903]], "sites_fractional": [["Si", 0.0068, 0.029, 0.4322], ["Si", 0.2386, 0.2097, 0.4362], ["Si", 0.9805, 0.4736, 0.4334], ["Si", 0.2824, 0.7803, 0.4325], ["Si", 0.4873, 0.9857, 0.4357], ["Si", 0.7768, 0.2682, 0.4339], ["Si", 0.527, 0.5324, 0.4337], ["Si", 0.7497, 0.7209, 0.4352], ["Ge", 0.1323, 0.3671, 0.3937], ["Si", 0.3804, 0.1198, 0.3894], ["Ge", 0.1219, 0.8766, 0.3925], ["Si", 0.3861, 0.6362, 0.3893], ["Ge", 0.6238, 0.3738, 0.3928], ["Si", 0.8812, 0.1377, 0.3864], ["Ge", 0.635, 0.8725, 0.3941], ["Si", 0.8817, 0.6185, 0.3886], ["Si", 0.0072, 0.2552, 0.3442], ["Ge", 0.2492, 0.9993, 0.3453], ["Si", 0.0011, 0.7501, 0.3464], ["Ge", 0.255, 0.5028, 0.3479], ["Si", 0.4999, 0.2512, 0.3467], ["Ge", 0.7528, 0.0025, 0.3466], ["Si", 0.5071, 0.7565, 0.3453], ["Ge", 0.7494, 0.4981, 0.3454], ["Si", 0.1236, 0.1264, 0.3014], ["Si", 0.3764, 0.3736, 0.3014], ["Si", 0.1236, 0.6264, 0.3014], ["Si", 0.3764, 0.8736, 0.3014], ["Si", 0.6236, 0.1264, 0.3014], ["Si", 0.8764, 0.3736, 0.3014], ["Si", 0.6236, 0.6264, 0.3014], ["Si", 0.8764, 0.8736, 0.3014], ["Si", 0.9986, 0.0014, 0.2593], ["Si", 0.2514, 0.2486, 0.2593], ["Si", 0.9986, 0.5014, 0.2593], ["Si", 0.2514, 0.7486, 0.2593], ["Si", 0.4986, 0.0014, 0.2593], ["Si", 0.7514, 0.2486, 0.2593], ["Si", 0.4986, 0.5014, 0.2593], ["Si", 0.7514, 0.7486, 0.2593], ["Ge", 0.1236, 0.3736, 0.2163], ["Si", 0.3764, 0.1264, 0.2163], ["Ge", 0.1236, 0.8736, 0.2163], ["Si", 0.3764, 0.6264, 0.2163], ["Ge", 0.6236, 0.3736, 0.2163], ["Si", 0.8764, 0.1264, 0.2163], ["Ge", 0.6236, 0.8736, 0.2163], ["Si", 0.8764, 0.6264, 0.2163], ["Si", 0.9986, 0.2486, 0.1722], ["Ge", 0.2514, 0.0014, 0.1722], ["Si", 0.9986, 0.7486, 0.1722], ["Ge", 0.2514, 0.5014, 0.1722], ["Si", 0.4986, 0.2486, 0.1722], ["Ge", 0.7514, 0.0014, 0.1722], ["Si", 0.4986, 0.7486, 0.1722], ["Ge", 0.7514, 0.5014, 0.1722], ["Si", 0.1236, 0.1264, 0.1292], ["Si", 0.3764, 0.3736, 0.1292], ["Si", 0.1236, 0.6264, 0.1292], ["Si", 0.3764, 0.8736, 0.1292], ["Si", 0.6236, 0.1264, 0.1292], ["Si", 0.8764, 0.3736, 0.1292], ["Si", 0.6236, 0.6264, 0.1292], ["Si", 0.8764, 0.8736, 0.1292], ["Si", 0.9954, 0.0071, 0.0857], ["Si", 0.2547, 0.2465, 0.0864], ["Si", 0.9955, 0.5041, 0.0881], ["Si", 0.244, 0.7573, 0.0874], ["Si", 0.5075, 0.994, 0.0854], ["Si", 0.7507, 0.2502, 0.0885], ["Si", 0.5015, 0.5, 0.0873], ["Si", 0.7483, 0.7514, 0.0832], ["Ge", 0.1208, 0.3752, 0.0472], ["Si", 0.3895, 0.1253, 0.0447], ["Ge", 0.1175, 0.8844, 0.0411], ["Si", 0.3777, 0.6335, 0.0492], ["Ge", 0.6238, 0.3672, 0.0447], ["Si", 0.8786, 0.1424, 0.0434], ["Ge", 0.6215, 0.8696, 0.033], ["Si", 0.8767, 0.6248, 0.042], ["Si", 0.9808, 0.2903, 0.9997], ["Ge", 0.2655, 0.0082, 0.9987], ["Si", 0.028, 0.7227, 0.0011], ["Ge", 0.2502, 0.5079, 0.0064], ["Si", 0.5265, 0.2262, 0.9986], ["Ge", 0.7565, 0.0272, 0.9952], ["Si", 0.4464, 0.7649, 0.9955], ["Ge", 0.7488, 0.4875, 0.9987], ["O", 0.3278, 0.6394, 0.8829], ["O", 0.8564, 0.0211, 0.953], ["O", 0.896, 0.8127, 0.7491], ["O", 0.1516, 0.5476, 0.8147], ["Sc", 0.6529, 0.2689, 0.5877], ["O", 0.9239, 0.9899, 0.4719], ["O", 0.6522, 0.1762, 0.7232], ["Sc", 0.1624, 0.1303, 0.5233], ["O", 0.0986, 0.5659, 0.9105], ["O", 0.7265, 0.619, 0.7428], ["O", 0.6471, 0.5107, 0.958], ["O", 0.2117, 0.0207, 0.8517], ["Sc", 0.7079, 0.0536, 0.5096], ["O", 0.0815, 0.2585, 0.7771], ["O", 0.6379, 0.7686, 0.6284], ["Sc", 0.2523, 0.9623, 0.6849], ["Sc", 0.2015, 0.1687, 0.6215], ["O", 0.2351, 0.7252, 0.4761], ["Si", 0.8103, 0.554, 0.7798], ["O", 0.8191, 0.3232, 0.6925], ["Si", 0.6724, 0.2909, 0.6933], ["Sc", 0.9442, 0.8122, 0.6881], ["Sc", 0.9164, 0.284, 0.7547], ["O", 0.6101, 0.1191, 0.5561], ["O", 0.3365, 0.9772, 0.7445], ["Sc", 0.0485, 0.6781, 0.7837], ["Sc", 0.2426, 0.7019, 0.9303], ["O", 0.0395, 0.5223, 0.4762], ["Sc", 0.8008, 0.8682, 0.6079], ["Sc", 0.1294, 0.8643, 0.5854], ["O", 0.8008, 0.2569, 0.8004], ["Sc", 0.4923, 0.0632, 0.7192], ["Sc", 0.2405, 0.2365, 0.741], ["O", 0.8071, 0.6837, 0.5855], ["O", 0.3092, 0.837, 0.8207], ["O", 0.0931, 0.2567, 0.5647], ["O", 0.9854, 0.816, 0.6192], ["O", 0.5644, 0.6091, 0.8799], ["O", 0.3748, 0.3972, 0.8804], ["Sc", 0.1541, 0.6091, 0.5105], ["Sc", 0.73, 0.6293, 0.8596], ["Sc", 0.1917, 0.4447, 0.5963], ["O", 0.2751, 0.5123, 0.5466], ["Sc", 0.976, 0.6289, 0.6091], ["Sc", 0.5376, 0.5607, 0.7461], ["Sc", 0.7707, 0.3544, 0.8529], ["O", 0.6093, 0.9655, 0.7523], ["O", 0.4189, 0.5559, 0.6925], ["O", 0.7393, 0.1983, 0.4762], ["O", 0.7786, 0.956, 0.8062], ["Sc", 0.1307, 0.1884, 0.8338], ["O", 0.1412, 0.3185, 0.8811], ["Sc", 0.459, 0.726, 0.8451], ["Sc", 0.5752, 0.1742, 0.9076], ["O", 0.8079, 0.9378, 0.55], ["Sc", 0.9834, 0.0763, 0.683], ["O", 0.4416, 0.4241, 0.7826], ["O", 0.4537, 0.9691, 0.6685], ["O", 0.4112, 0.6489, 0.7867], ["O", 0.343, 0.8662, 0.9801], ["O", 0.2562, 0.1049, 0.9558], ["O", 0.7098, 0.0679, 0.8842], ["O", 0.3106, 0.7793, 0.6846], ["O", 0.1659, 0.5994, 0.6278], ["Sc", 0.7005, 0.8167, 0.7626], ["Sc", 0.8002, 0.5137, 0.6905], ["O", 0.2924, 0.3356, 0.6312], ["O", 0.2992, 0.209, 0.8055], ["O", 0.1201, 0.1185, 0.4531], ["O", 0.4099, 0.1556, 0.8839], ["O", 0.7141, 0.4912, 0.8113], ["Sc", 0.9894, 0.3964, 0.9163], ["O", 0.1749, 0.1404, 0.6883], ["Sc", 0.4593, 0.4979, 0.5374], ["O", 0.6107, 0.4162, 0.7115], ["O", 0.0608, 0.2686, 0.9584], ["O", 0.2048, 0.9852, 0.6235], ["Sc", 0.6855, 0.9011, 0.8582], ["O", 0.8628, 0.5181, 0.8871], ["Sc", 0.4528, 0.3038, 0.8297], ["O", 0.6012, 0.2727, 0.6485], ["O", 0.2446, 0.4154, 0.7194], ["O", 0.1926, 0.666, 0.7431], ["Sc", 0.3473, 0.7935, 0.7537], ["Sc", 0.2949, 0.2598, 0.9246], ["Sc", 0.8857, 0.0906, 0.8955], ["O", 0.3044, 0.1312, 0.5611], ["O", 0.8739, 0.376, 0.4464], ["O", 0.075, 0.8431, 0.8103], ["O", 0.533, 0.0418, 0.4811], ["O", 0.881, 0.2687, 0.893], ["O", 0.3003, 0.4582, 0.9564], ["Sc", 0.4474, 0.1749, 0.5268], ["Sc", 0.4866, 0.5104, 0.9239], ["O", 0.3781, 0.8884, 0.4466], ["Sc", 0.6914, 0.1104, 0.7819], ["O", 0.465, 0.4906, 0.4768], ["O", 0.9731, 0.7549, 0.9561], ["O", 0.47, 0.2806, 0.9552], ["O", 0.8326, 0.2709, 0.5793], ["Sc", 0.9666, 0.698, 0.8984], ["O", 0.5323, 0.7535, 0.7277], ["O", 0.0856, 0.9696, 0.539], ["O", 0.807, 0.7816, 0.8837], ["O", 0.0091, 0.2015, 0.6334], ["O", 0.8183, 0.7636, 0.4772], ["O", 0.8832, 0.3944, 0.9799], ["O", 0.0566, 0.7146, 0.549], ["O", 0.9143, 0.1009, 0.7403], ["O", 0.0005, 0.4362, 0.6014], ["O", 0.8858, 0.6436, 0.8106], ["O", 0.4348, 0.6749, 0.9556], ["Sc", 0.2828, 0.5132, 0.7727], ["O", 0.6395, 0.7507, 0.8176], ["O", 0.5711, 0.5967, 0.5721], ["O", 0.14, 0.8077, 0.8878], ["O", 0.927, 0.6309, 0.6714], ["O", 0.8473, 0.9524, 0.6629], ["O", 0.0771, 0.9232, 0.7011], ["O", 0.7045, 0.5314, 0.6382], ["O", 0.6086, 0.3208, 0.8743], ["Sc", 0.9324, 0.8544, 0.5141], ["Si", 0.6751, 0.6374, 0.6045], ["Sc", 0.2197, 0.4922, 0.8701], ["O", 0.9062, 0.4767, 0.7521], ["O", 0.5367, 0.1408, 0.8108], ["Sc", 0.3969, 0.0343, 0.8344], ["Sc", 0.2436, 0.6055, 0.6847], ["Sc", 0.4176, 0.3703, 0.6797], ["O", 0.4048, 0.2244, 0.7128], ["Si", 0.1822, 0.8777, 0.8445], ["O", 0.629, 0.1325, 0.9762], ["O", 0.5088, 0.3319, 0.5535], ["O", 0.1549, 0.6433, 0.9902], ["O", 0.6386, 0.626, 0.4465], ["Sc", 0.9478, 0.9708, 0.7859], ["O", 0.5031, 0.9035, 0.8636], ["Sc", 0.4924, 0.7966, 0.6694], ["O", 0.983, 0.0712, 0.8406], ["O", 0.2992, 0.2187, 0.4834], ["Si", 0.9695, 0.2902, 0.5941]]}, "structure_after_r2scan": {"lattice_angstrom": [[10.99, 0.0, 0.0], [0.0, 10.99, 0.0], [0.0, 0.0, 31.903]], "sites_fractional": [["Si", 0.0046, 0.0275, 0.4299], ["Si", 0.2362, 0.2068, 0.4342], ["Si", 0.9788, 0.4713, 0.4309], ["Si", 0.2793, 0.7778, 0.4307], ["Si", 0.4836, 0.9826, 0.4324], ["Si", 0.7761, 0.2663, 0.4317], ["Si", 0.5243, 0.533, 0.4321], ["Si", 0.7472, 0.7193, 0.4324], ["Ge", 0.1319, 0.3654, 0.3928], ["Si", 0.3787, 0.1194, 0.3881], ["Ge", 0.1185, 0.8737, 0.3918], ["Si", 0.384, 0.635, 0.3884], ["Ge", 0.6203, 0.3719, 0.3929], ["Si", 0.8797, 0.1368, 0.385], ["Ge", 0.6338, 0.8714, 0.3928], ["Si", 0.8808, 0.6169, 0.3874], ["Si", 0.0066, 0.2542, 0.3433], ["Ge", 0.2471, 0.9976, 0.3448], ["Si", 0.9994, 0.7481, 0.3453], ["Ge", 0.2542, 0.502, 0.347], ["Si", 0.4991, 0.2505, 0.3458], ["Ge", 0.752, 0.0018, 0.3455], ["Si", 0.5054, 0.7549, 0.3445], ["Ge", 0.7475, 0.4962, 0.3449], ["Si", 0.1236, 0.1264, 0.3014], ["Si", 0.3764, 0.3736, 0.3014], ["Si", 0.1236, 0.6264, 0.3014], ["Si", 0.3764, 0.8736, 0.3014], ["Si", 0.6236, 0.1264, 0.3014], ["Si", 0.8764, 0.3736, 0.3014], ["Si", 0.6236, 0.6264, 0.3014], ["Si", 0.8764, 0.8736, 0.3014], ["Si", 0.9986, 0.0014, 0.2593], ["Si", 0.2514, 0.2486, 0.2593], ["Si", 0.9986, 0.5014, 0.2593], ["Si", 0.2514, 0.7486, 0.2593], ["Si", 0.4986, 0.0014, 0.2593], ["Si", 0.7514, 0.2486, 0.2593], ["Si", 0.4986, 0.5014, 0.2593], ["Si", 0.7514, 0.7486, 0.2593], ["Ge", 0.1236, 0.3736, 0.2163], ["Si", 0.3764, 0.1264, 0.2163], ["Ge", 0.1236, 0.8736, 0.2163], ["Si", 0.3764, 0.6264, 0.2163], ["Ge", 0.6236, 0.3736, 0.2163], ["Si", 0.8764, 0.1264, 0.2163], ["Ge", 0.6236, 0.8736, 0.2163], ["Si", 0.8764, 0.6264, 0.2163], ["Si", 0.9986, 0.2486, 0.1722], ["Ge", 0.2514, 0.0014, 0.1722], ["Si", 0.9986, 0.7486, 0.1722], ["Ge", 0.2514, 0.5014, 0.1722], ["Si", 0.4986, 0.2486, 0.1722], ["Ge", 0.7514, 0.0014, 0.1722], ["Si", 0.4986, 0.7486, 0.1722], ["Ge", 0.7514, 0.5014, 0.1722], ["Si", 0.1236, 0.1264, 0.1292], ["Si", 0.3764, 0.3736, 0.1292], ["Si", 0.1236, 0.6264, 0.1292], ["Si", 0.3764, 0.8736, 0.1292], ["Si", 0.6236, 0.1264, 0.1292], ["Si", 0.8764, 0.3736, 0.1292], ["Si", 0.6236, 0.6264, 0.1292], ["Si", 0.8764, 0.8736, 0.1292], ["Si", 0.9947, 0.0061, 0.0854], ["Si", 0.2528, 0.247, 0.0864], ["Si", 0.995, 0.5027, 0.0877], ["Si", 0.2426, 0.7573, 0.0869], ["Si", 0.5052, 0.9947, 0.085], ["Si", 0.7477, 0.251, 0.0882], ["Si", 0.5002, 0.4999, 0.0871], ["Si", 0.7469, 0.7502, 0.0832], ["Ge", 0.1159, 0.3696, 0.0459], ["Si", 0.3825, 0.123, 0.0441], ["Ge", 0.1114, 0.8798, 0.0394], ["Si", 0.3753, 0.632, 0.0485], ["Ge", 0.616, 0.3633, 0.0433], ["Si", 0.8726, 0.1384, 0.0434], ["Ge", 0.6168, 0.8655, 0.0331], ["Si", 0.8693, 0.6191, 0.0416], ["Si", 0.9735, 0.2817, 0.9993], ["Ge", 0.2636, 0.9982, 0.9988], ["Si", 0.0158, 0.7179, 0.0003], ["Ge", 0.2427, 0.5096, 0.0077], ["Si", 0.5158, 0.2215, 0.9968], ["Ge", 0.7453, 0.0238, 0.9971], ["Si", 0.445, 0.7579, 0.994], ["Ge", 0.7437, 0.4793, 0.9973], ["O", 0.3173, 0.61, 0.881], ["O", 0.8382, 0.007, 0.9533], ["O", 0.8841, 0.7896, 0.7456], ["O", 0.1381, 0.5263, 0.8104], ["Sc", 0.6507, 0.2579, 0.5831], ["O", 0.9223, 0.9893, 0.47], ["O", 0.6347, 0.1692, 0.7219], ["Sc", 0.1592, 0.1238, 0.5214], ["O", 0.0846, 0.5375, 0.9075], ["O", 0.7181, 0.5923, 0.7397], ["O", 0.6428, 0.4965, 0.9551], ["O", 0.1946, 0.9915, 0.8512], ["Sc", 0.707, 0.0466, 0.5055], ["O", 0.0599, 0.2222, 0.779], ["O", 0.6316, 0.7728, 0.6295], ["Sc", 0.2484, 0.9536, 0.6846], ["Sc", 0.192, 0.1567, 0.6204], ["O", 0.2319, 0.7238, 0.4747], ["Si", 0.8001, 0.5327, 0.7781], ["O", 0.7992, 0.3191, 0.6947], ["Si", 0.6534, 0.2807, 0.69], ["Sc", 0.9359, 0.7995, 0.6852], ["Sc", 0.9036, 0.2668, 0.7534], ["O", 0.6066, 0.1089, 0.552], ["O", 0.3278, 0.955, 0.7498], ["Sc", 0.0331, 0.6527, 0.7809], ["Sc", 0.2357, 0.6641, 0.9302], ["O", 0.0387, 0.5206, 0.4736], ["Sc", 0.7962, 0.8642, 0.6046], ["Sc", 0.1251, 0.8544, 0.5833], ["O", 0.7867, 0.2341, 0.7977], ["Sc", 0.4763, 0.0587, 0.728], ["Sc", 0.2185, 0.2044, 0.7441], ["O", 0.7949, 0.6785, 0.5855], ["O", 0.2922, 0.809, 0.8202], ["O", 0.0907, 0.2473, 0.5646], ["O", 0.9788, 0.807, 0.6161], ["O", 0.5525, 0.5796, 0.8769], ["O", 0.3609, 0.3696, 0.8783], ["Sc", 0.1538, 0.6034, 0.5083], ["Sc", 0.7191, 0.6057, 0.8577], ["Sc", 0.1852, 0.4358, 0.5944], ["O", 0.2708, 0.5036, 0.5451], ["Sc", 0.9689, 0.6219, 0.6044], ["Sc", 0.5236, 0.5361, 0.748], ["Sc", 0.7594, 0.3312, 0.8509], ["O", 0.6172, 0.9297, 0.7285], ["O", 0.3708, 0.5352, 0.7058], ["O", 0.7372, 0.1951, 0.4739], ["O", 0.7554, 0.9303, 0.7997], ["Sc", 0.1106, 0.157, 0.835], ["O", 0.1297, 0.2921, 0.8793], ["Sc", 0.4457, 0.6987, 0.8438], ["Sc", 0.5663, 0.1496, 0.9066], ["O", 0.8059, 0.9315, 0.5468], ["Sc", 0.9733, 0.062, 0.6816], ["O", 0.4197, 0.3973, 0.7818], ["O", 0.4321, 0.9849, 0.6719], ["O", 0.3955, 0.6237, 0.7872], ["O", 0.3468, 0.8634, 0.9806], ["O", 0.2507, 0.0858, 0.9533], ["O", 0.6945, 0.041, 0.8817], ["O", 0.3224, 0.7769, 0.6844], ["O", 0.1614, 0.598, 0.6227], ["Sc", 0.6897, 0.788, 0.7591], ["Sc", 0.8023, 0.5053, 0.6879], ["O", 0.2767, 0.325, 0.6314], ["O", 0.2822, 0.1782, 0.8069], ["O", 0.1177, 0.1163, 0.4505], ["O", 0.4052, 0.1283, 0.8793], ["O", 0.7013, 0.4667, 0.8076], ["Sc", 0.9771, 0.3717, 0.9145], ["O", 0.1591, 0.1225, 0.6879], ["Sc", 0.4552, 0.4925, 0.5364], ["O", 0.5697, 0.3967, 0.705], ["O", 0.0495, 0.252, 0.9576], ["O", 0.1978, 0.9729, 0.6228], ["Sc", 0.671, 0.8761, 0.8544], ["O", 0.8485, 0.4892, 0.883], ["Sc", 0.4375, 0.2754, 0.8281], ["O", 0.6132, 0.2487, 0.6427], ["O", 0.2125, 0.3725, 0.7225], ["O", 0.1746, 0.6572, 0.7393], ["Sc", 0.338, 0.7681, 0.7532], ["Sc", 0.2884, 0.2295, 0.9187], ["Sc", 0.8689, 0.0636, 0.8953], ["O", 0.2996, 0.1209, 0.5591], ["O", 0.8725, 0.3742, 0.4444], ["O", 0.059, 0.8175, 0.8087], ["O", 0.5307, 0.0386, 0.4776], ["O", 0.8701, 0.2415, 0.8898], ["O", 0.2932, 0.4799, 0.9554], ["Sc", 0.4433, 0.1659, 0.5243], ["Sc", 0.4763, 0.4984, 0.9252], ["O", 0.3749, 0.8861, 0.4443], ["Sc", 0.6925, 0.0898, 0.7748], ["O", 0.4615, 0.4934, 0.4757], ["O", 0.9588, 0.7394, 0.9545], ["O", 0.4563, 0.2713, 0.9525], ["O", 0.8309, 0.2615, 0.5743], ["Sc", 0.9568, 0.6768, 0.898], ["O", 0.5209, 0.7221, 0.73], ["O", 0.0841, 0.9618, 0.5372], ["O", 0.7957, 0.759, 0.8807], ["O", 0.9986, 0.1907, 0.632], ["O", 0.8166, 0.7635, 0.4741], ["O", 0.8762, 0.3842, 0.9781], ["O", 0.05, 0.7071, 0.5461], ["O", 0.892, 0.0809, 0.7389], ["O", 0.9939, 0.4273, 0.6001], ["O", 0.8678, 0.6277, 0.8088], ["O", 0.4373, 0.6741, 0.9521], ["Sc", 0.2671, 0.4931, 0.7658], ["O", 0.6257, 0.7244, 0.815], ["O", 0.5592, 0.5947, 0.574], ["O", 0.1256, 0.7754, 0.8863], ["O", 0.9311, 0.618, 0.6683], ["O", 0.8434, 0.9429, 0.6597], ["O", 0.0688, 0.9067, 0.6997], ["O", 0.6935, 0.5355, 0.6408], ["O", 0.5965, 0.2844, 0.8677], ["Sc", 0.9322, 0.8509, 0.511], ["Si", 0.6625, 0.6384, 0.6063], ["Sc", 0.207, 0.4667, 0.8658], ["O", 0.9064, 0.4622, 0.7526], ["O", 0.5196, 0.0955, 0.7965], ["Sc", 0.3778, 0.0035, 0.8289], ["Sc", 0.2319, 0.6248, 0.6801], ["Sc", 0.3753, 0.3561, 0.6862], ["O", 0.3811, 0.204, 0.715], ["Si", 0.1653, 0.8482, 0.8438], ["O", 0.6191, 0.1275, 0.975], ["O", 0.5048, 0.3243, 0.5496], ["O", 0.142, 0.6384, 0.9899], ["O", 0.637, 0.6247, 0.4446], ["Sc", 0.9324, 0.9443, 0.7838], ["O", 0.49, 0.879, 0.8583], ["Sc", 0.519, 0.8321, 0.6787], ["O", 0.9611, 0.0379, 0.8394], ["O", 0.2957, 0.2148, 0.4818], ["Si", 0.9643, 0.2807, 0.5924]]}, "definitions": "The barrier for holes is the channel's valence edge less the insulator's, and that for electrons is the insulator's conduction edge less the channel's. By our own rule, the glass's valence edge passes over one filled level for every 20 anions, which in oxides usually puts it 0.2 to 0.7 eV under the highest, and with nitrogen can put it further. Its conduction edge passes over up to as many empty levels that are spread over fewer than ten atoms.", "run_times": ["r²SCAN and HSE06 on the channel's crystal in our DFT code (8 atoms): 120 s on 16 vCPUs (Intel Xeon).", "melt, quench and vibrations of the glass with PET-MAD, 6 runs (107 atoms): 1,843 to 2,151 s each on 4 vCPUs (AMD EPYC).", "r²SCAN relaxation of the glass in our DFT code, 6 runs (107 atoms): 164 to 900 s each on 16 vCPUs (AMD EPYC, Intel Xeon).", "levels of the glass in our DFT code, once with HSE06 and twice with dielectric-dependent PBE0, 6 runs (107 atoms): 231 to 603 s each on 16 vCPUs (AMD EPYC, Intel Xeon).", "melt and quench of the insulator on the channel with PET-MAD, 10 runs (229 atoms): 1,013 to 1,483 s each on 16 vCPUs (AMD EPYC, Intel Xeon).", "r²SCAN relaxation of the stack in our DFT code, 10 runs (229 atoms): 141 to 618 s each on 16 vCPUs (AMD EPYC, Intel Xeon)."]}